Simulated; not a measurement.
{"formula": "Ca(BH4)2", "space_group": "P4_2/m", "property": "lattice thermal conductivity", "of": {"temperature_K": 600}, "method": {"name": "the phonons' Boltzmann equation with three-phonon, four-phonon and isotope scattering, and wave-like tunnelling between branches, on forces from r²SCAN", "program": "The DFT code, phono3py 4.13 and FourPhonon 1.3, with our own scripts for the force constants", "known_error": "In our tests near 300 K, some in PBEsol, crystals that were too anharmonic for this method or had imaginary modes came out at 0.3 to 4 times the measured value."}, "notes": ["The crystal is taken as perfectly ordered, and any mixing of its elements on one kind of site, as in a solid solution, would usually lower the conductivity, and greatly if their masses differ widely.", "Wavevectors q are in the reciprocal axes of the conventional cell.", "The remaining notes are on the crystal's structure and ground state.", "The gap in r²SCAN is typically 20 to 30% too narrow, by our tests."], "caution": "Some of these results are doubtful; see the notes after them.", "values": {"conductivity_W_per_m_K": null}, "structure": {"cell": {"a": 6.685, "c": 4.373}, "sites": [["Ca", "2c", 0, 0.5, 0], ["B", "4j", 0.2792, 0.1844, 0], ["H", "4j", 0.0981, 0.1734, 0], ["H", "4j", 0.3336, 0.0111, 0], ["H", "8k", 0.2733, 0.6599, 0.2742]], "relaxed_in": "r²SCAN", "starting_structure": "a calculated one from the Materials Project"}, "ground_state": {"method": "r²SCAN", "program": "dft", "energy_above_hull_meV_per_atom": 9, "magnetic_order": "none"}, "notes_on_the_results": {"notes": ["The conductivity isn't settled, since at 600 K the calculated widths of its phonons are on average 72.7% of their frequencies, counting none as over 100%, and we trust this perturbation theory only up to 8%. Without four-phonon scattering, whose calculated rates are unsure once they are so high, the mean width would be 17.7%. The fitted force constants give no imaginary phonon.", "The solution itself came to 2.90 W/(m K), as a mean over directions. That and the figures below may be far off, and count as no values. In our tests, crystals that were too anharmonic mostly came out at 0.4 to 0.9 times their measured conductivities, but CuI at 4 times. The force constants were fitted to the forces in 64 randomly displaced supercells, with Born charges found by perturbation theory with r²SCAN.", "By direction, the solution came to 2.89 W/(m K) in the plane of a and b, and 2.93 along c.", "The heat capacity is 2.88 MJ/(m³ K). In displacements as large as classical thermal motion's, the cubic forces are 25% of the harmonic ones. The strongest bonds set that figure, which says little of a loosely held atom. Over all the modes, most of which carry little heat, the phonons' widths are on average 72.7% of their frequencies, and would be 17.7% without four-phonon scattering. Four-phonon collisions make 60% of the scattering of those that carry the heat.", "Half of the heat is carried by phonons below 59 cm⁻¹, and nine tenths below 134, in a spectrum that reaches 2486 and whose widest gap runs from 1321 to 2368. Half is carried by free paths of over 1.1 nm, in modes that hold 0.46% of the heat capacity. Half is carried by phonons that are faster than 3.2 km/s, and half by those that live longer than 0.32 ps. These medians follow whichever modes still carry the heat, so more scattering can raise them.", "By frequency, 31% of the heat is carried below 40 cm⁻¹, and from there, in steps of 20 cm⁻¹, the shares are 26, 13, 8, 6, 7, 2 and 2%, with 5% above 180. By branch, counted from the lowest at each wavevector, the first 6 carry 24, 27, 26, 3, 7 and 5%, and the other 60 together 7%.", "These are the 8 modes with the largest shares of the heat on this mesh of 225 wavevectors, each with its number of equivalent wavevectors, its frequency, speed and lifetime, and their joint share: branch 3 at q = (0, 0, 1/9), ×2, 60 cm⁻¹, 6.8 km/s, 1.0 ps, 10.8%; branch 2 at q = (1/5, 0, 0), ×4, 29 cm⁻¹, 2.7 km/s, 2.1 ps, 8.9%; branch 1 at q = (1/5, 0, 0), ×4, 29 cm⁻¹, 3.6 km/s, 1.1 ps, 8.2%; branch 3 at q = (1/5, 0, 1/9), ×8, 73 cm⁻¹, 5.7 km/s, 0.20 ps, 6.1%; branch 1 at q = (1/5, 0, 1/9), ×8, 38 cm⁻¹, 3.1 km/s, 0.53 ps, 4.7%; branch 3 at q = (1/5, 1/5, 1/9), ×8, 86 cm⁻¹, 4.8 km/s, 0.19 ps, 3.6%; branch 2 at q = (1/5, 0, 1/9), ×8, 45 cm⁻¹, 3.2 km/s, 0.38 ps, 3.5%; branch 1 at q = (0, 0, 1/9), ×2, 29 cm⁻¹, 3.4 km/s, 1.3 ps, 3.5%. The modes nearest Γ also stand for the longer waves that the mesh misses, so their shares, and those of the lowest frequencies, depend on the mesh. The four-phonon rates are sampled at random, so the lifetime and share of a mode that is scattered mostly that way can be far off.", "It would be 11% higher without four-phonon scattering, the same with one isotope of each element, and the same by relaxation times. Tunnelling between modes gives 96% of it, or 2.8 W/(m K), which is left out of the shares of the heat above. In grains of 100 nm, whose walls scatter every phonon, it is 2.90 W/(m K), or 100% as much. That includes 2.8 W/(m K) of tunnelling, which was calculated again with the walls' scattering added to the modes' widths. Of the heat in those grains, tunnelling aside, half is carried below 59 cm⁻¹ and nine tenths below 135, and the lowest three branches carry 77%. Tunnelling isn't calculated again for the mean values without four-phonon scattering and with one isotope of each element, but is held at 2.8 W/(m K).", "By the fitted force constants, the lowest optical mode at Γ is 94 cm⁻¹, moving the atoms mostly along c, with 79% of its kinetic energy on Ca and 14% on B; and the lowest mode of the waves that double the cell, at M, is 39 cm⁻¹, moving the atoms mostly perpendicular to c, with 81% of its kinetic energy on Ca and 10% on H. Under 40 cm⁻¹ the fit can be off by tens of cm⁻¹, and can hide a weak instability. A mode can be low because its atoms are heavy, so these shares needn't show which atom is held most loosely.", "At 600 K its phonons are strongly damped. Heat then also shifts their frequencies, which is left out, and can change the value by a third or more. The widths and the four-phonon share may be too high, and the conductivity too low, since the crystal has stiff bonds, with phonons up to 2486 cm⁻¹, and where such bonds swing, as in a molecular ion, this method can overstate four-phonon scattering. Hydrogen's zero-point motion is large, and its effect on the force constants is left out. In our test, r²SCAN gave LiH 1.5 times its measured conductivity, and NaH 3 times a pressed pellet's.", "In its harmonic spectrum, by frozen waves, a mode at Γ or on the zone's boundary is too soft, beside the calculation's noise, to be sure of its frequency or that it's real.", "The remaining notes are on the crystal's structure and ground state.", "The crystal's relaxation began in space group P-4 with 22 atoms in the primitive cell, and ended within 0.03 Å of the higher symmetry of space group P4_2/m.", "The crystal lies 9 meV per atom above another structure of this formula, one from the Materials Project in space group Fddd."]}, "run_times": {"this_property": ["Drawing of randomly displaced supercells: 3 s on 4 vCPUs (AMD EPYC).", "r²SCAN single point, 68 runs: from 4 s (88 atoms, 2×2×2 k-mesh) to 23 s (110 atoms, 3×3×3 k-mesh) on 16 vCPUs, summing to 9.2 min.", "r²SCAN DFPT permittivity and Born charges with their ground state (22 atoms, 48 k-points, further k-points of its own for the field's response): 8 s on 16 vCPUs (Intel Xeon).", "phono3py and FourPhonon, phonon Boltzmann transport with three-phonon scattering and randomly sampled four-phonon processes, after a fit of force constants to given forces (22 atoms, 225 three-phonon q-points): 3.3 min on 16 vCPUs (Intel Xeon).", "Together these used 3.4 vCPU-hours."]}}